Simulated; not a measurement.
{"formula": "C8H23Cl2N3V", "space_group": "Cc", "property": "refractive index and optical absorption", "method": {"name": "r²SCAN+rVV10 by independent particles, moved to HSE06's gap, without excitons, local fields, phonons or spin–orbit coupling", "program": "dft", "known_error": "We have no test on magnets, and in our tests on 54 other crystals with direct gaps over 1.2 eV, it missed the refractive index measured below the gap by 3% on average."}, "notes": ["In a magnet one shift for all transitions is crude, and those within an ion's own shell, which colour many such crystals, are missing.", "The onsets share the error of HSE06's gap. In our tests on 44 magnetic insulators of 3d metals, HSE06 missed the measured gap, mostly an edge of absorption, by 0.7 eV on average, and was usually too wide.", "Coordinates of k are in the reciprocal axes of the conventional cell.", "The remaining notes are on the crystal's structure and ground state.", "Without a U, the gap in r²SCAN+rVV10 of a compound with moments on an open d shell can be several times too narrow.", "r²SCAN+rVV10 can choose the wrong magnetic order, or give one to a crystal that really has none."], "caution": "Some of these results are doubtful; see the notes after them.", "values": {"refractive_index_at_long_wavelengths": 1.59, "electronic_permittivity": 2.53, "refractive_index_at_589_nm": 1.61, "refractive_index_at_589_nm_by_polarisation": {"along a": 1.56, "perpendicular to the ab plane": 1.58, "along b": 1.68}, "birefringence_at_long_wavelengths": 0.112, "birefringence_at_589_nm": 0.123, "abbe_number": 48, "onset_of_direct_absorption_at_1_per_μm_eV": 5.92, "onset_above_band_gap_eV": 1.67, "onset_of_direct_absorption_at_10_per_μm_eV": 5.99, "direct_absorption_at_589_nm_per_μm": 0, "efficiency_of_an_ideal_solar_cell_0.5_μm_thick_by_direct_absorption_percent": 0.0}, "structure": {"cell": {"a": 16.489, "b": 9.146, "c": 11.818, "beta": 127.44}, "sites": [["N", "4a", 0, 0.0994, 0], ["N", "4a", 0.1127, 0.1493, 0.489], ["N", "4a", 0.2415, 0.0653, 0.9745], ["H", "4a", -0.004, 0.4639, 0.4601], ["H", "4a", 0.0128, 0.3043, 0.5582], ["H", "4a", 0.0272, 0.0699, 0.1008], ["H", "4a", 0.0196, 0.2995, 0.2488], ["H", "4a", 0.0649, 0.3087, 0.0701], ["H", "4a", 0.075, 0.472, 0.327], ["H", "4a", 0.1528, 0.3238, 0.3471], ["H", "4a", 0.1865, 0.4966, 0.6006], ["H", "4a", 0.2065, 0.341, 0.7044], ["H", "4a", 0.1928, 0.2798, 0.8973], ["H", "4a", 0.2131, 0.026, 0.8758], ["H", "4a", 0.2631, 0.3501, 0.6165], ["H", "4a", 0.2971, 0.2662, 0.0824], ["H", "4a", 0.3179, 0.2373, 0.9537], ["H", "4a", 0.3202, 0.132, 0.5646], ["H", "4a", 0.3657, 0.0166, 0.1854], ["H", "4a", 0.3452, 0.4255, 0.4185], ["H", "4a", 0.37, 0.4438, 0.2923], ["H", "4a", 0.3938, 0.0092, 0.0619], ["H", "4a", 0.4062, 0.4142, 0.9173], ["H", "4a", 0.4342, 0.2012, 0.5006], ["H", "4a", 0.4369, 0.2012, 0.8691], ["H", "4a", 0.4662, 0.2084, 0.3827], ["V", "4a", 0.1188, 0.0288, 0.9877], ["C", "4a", 0.0055, 0.3455, 0.4656], ["C", "4a", 0.0863, 0.3536, 0.3414], ["C", "4a", 0.1002, 0.3053, 0.4764], ["C", "4a", 0.1951, 0.3777, 0.6079], ["C", "4a", 0.2635, 0.2221, 0.9768], ["C", "4a", 0.3365, 0.0151, 0.578], ["C", "4a", 0.3989, 0.4683, 0.401], ["C", "4a", 0.491, 0.2402, 0.4883], ["Cl", "4a", 0.0146, 0.1041, 0.7487], ["Cl", "4a", 0.2288, 0.1188, 0.2227]], "relaxed_in": "r²SCAN+rVV10", "starting_structure": "a measured one from the Crystallography Open Database"}, "ground_state": {"method": "r²SCAN+rVV10", "program": "dft", "energy_above_hull_meV_per_atom": 114, "magnetic_order": "ferromagnetic", "kind_of_order_is_decided_in_this_method": false}, "notes_on_the_results": {"notes": ["Every transition is moved up by 1.93 eV, which makes the least direct gap 4.25 eV, as in HSE06. That is also its band gap.", "The transition across r²SCAN+rVV10's least direct gap, at the zone-boundary point k = (1, 0, 0), is forbidden or nearly so: its Kane energy 2|p|²/m is under 0.01 eV. The first transition at that point whose mean Kane energy is 1 eV or more lies 2.20 eV higher.", "Direct absorption that is under 1 per μm, but can still matter in a thick piece, begins at the least direct gap of 4.25 eV.", "Some polarisation reaches 1 per μm at 4.65 eV, but from 4.77 to 5.90 eV none does, and only at 6.31 eV do they all. The first polarisation lies perpendicular to the ab plane and the last nearly perpendicular to the ab plane, 9° apart. In between, the strongest absorption falls back to 0.00 per μm, at 4.92 eV.", "Up to 11 eV, the mean ε₂, smoothed by 0.1 eV, has 5 peaks, of which the lowest in energy and the most prominent are 1.9 at 6.7 eV, 2.1 at 7.3 eV, 1.9 at 8.9 eV and 1.7 at 9.3 eV.", "A weaker band lies below the main absorption, and the onset at 1 per μm may be either's.", "The remaining notes are on the crystal's structure and ground state.", "Its volume ends 7% smaller than in the measured structure from which it began. The calculation leaves out thermal and zero-point expansion.", "The magnetic order is undecided, since the lowest states are too close to rank with confidence."]}, "run_times": {"this_property": ["HSE06 single point with band energies (74 atoms, 16 k-points, bands at 4 k-points, spin-polarised): 3.7 min on 32 vCPUs (Intel Xeon).", "r²SCAN+rVV10 single point with independent-particle optics (74 atoms, 4×4×4 k-mesh, 282 bands, k·p interpolation between the k-points, spin-polarised): 5.0 min on 16 vCPUs (Intel Xeon).", "r²SCAN+rVV10 single point with independent-particle optics (74 atoms, 4×4×4 k-mesh, 1 k-point for the optics, 105 empty bands, spin-polarised): 3.9 min on 16 vCPUs (Intel Xeon).", "Together these used 4.4 vCPU-hours."]}}